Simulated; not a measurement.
{"formula": "NaMg2(SO3)2(OH)·H2O", "space_group": "P-1", "property": "Bader charges", "method": {"name": "r²SCAN+rVV10, with Bader's analysis of the density", "program": "our DFT code", "known_error": "In our tests on over 100 crystals, our DFT code's and VASP's mean charges of an element differed by 0.01 e in the median, and by about 0.3 e at most, in perchlorates, where our DFT code's match a calculation with all the electrons."}, "notes": ["Sites are numbered by element in the order of the structure's list, and are given only where an element's atoms differ by 0.05 e or more.", "A Bader charge is not an oxidation state: in a salt it's usually smaller, and in an alloy it also counts how the atoms share the space.", "Our own script averages the atoms' charges, and gives any maximum of the density on a bond between two like atoms of a non-metal or metalloid to those atoms.", "The remaining notes are on the crystal's structure and ground state.", "The gap in r²SCAN+rVV10 is typically 20 to 30% too narrow, by our tests."], "structure": {"cell": {"a": 6.278, "b": 7.675, "c": 8.815, "alpha": 100.29, "beta": 109.63, "gamma": 112.26}, "sites": [["Na", "2i", 0.0679, 0.178, 0.4141], ["Mg", "1a", 0, 0, 0], ["Mg", "1d", 0.5, 0, 0], ["Mg", "2i", 0.3186, 0.8273, 0.3102], ["H", "2i", 0.0518, 0.5567, 0.7679], ["H", "2i", 0.1167, 0.7133, 0], ["H", "2i", 0.1992, 0.4439, 0.2296], ["S", "2i", 0.2571, 0.2582, 0.7999], ["S", "2i", 0.4359, 0.6964, 0.6534], ["O", "2i", 0.0156, 0.8319, 0.3449], ["O", "2i", 0.0987, 0.5168, 0.2141], ["O", "2i", 0.2138, 0.8542, 0.0722], ["O", "2i", 0.2337, 0.0865, 0.8756], ["O", "2i", 0.2861, 0.2509, 0.2307], ["O", "2i", 0.322, 0.7466, 0.7734], ["O", "2i", 0.4054, 0.2444, 0.6977], ["O", "2i", 0.4698, 0.8596, 0.5711]], "relaxed_in": "r²SCAN+rVV10", "starting_structure": "a calculated one from the Materials Project"}, "values": {"mean_charges_e": {"Na": 0.9, "Mg": 1.77, "H": 0.62, "S": 2.62, "O": -1.44}, "charges_of_unlike_sites_e": {"H1": 0.63, "H2": 0.59, "H3": 0.64, "O1": -1.46, "O2": -1.31, "O3": -1.46, "O4": -1.48, "O5": -1.44, "O6": -1.44, "O7": -1.46, "O8": -1.47}, "mean_basin_volumes_Å3": {"Na": 9.0, "Mg": 4.7, "H": 1.8, "S": 13.8, "O": 15.2}}, "ground_state": {"method": "r²SCAN+rVV10", "program": "our DFT code", "energy_above_hull_meV_per_atom": 50, "magnetic_order": "none"}, "run_times": {"this_property": ["Our DFT code, r²SCAN+rVV10 single point with Bader charges (32 atoms, 120 k-points): 20 s on 16 vCPUs (AMD EPYC)."]}}